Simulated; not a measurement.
{"formula": "MgGa2Te2Se2", "space_group": "C2", "property": "Pockels effect", "method": {"name": "r²SCAN perturbation theory for χ⁽²⁾, the Raman tensors and the Born charges, and r²SCAN+rVV10 finite displacements for the vibrations at Γ, in a clamped cell at 0 K and at low optical frequency", "program": "The DFT code, with our own scripts for combining those by Veithen, Gonze and Ghosez's formula", "known_error": "In our tests on ten bulk crystals with gaps over 1.5 eV in r²SCAN, a main entry was typically 16% from the measured one and 0.6 to 1.3 times it, but three or four times off against films of AlN and GaN, and other entries were rougher."}, "notes": ["r is in Voigt's notation, with x along a, y along b and z normal to both. Symmetry gives the entries that aren't listed, and all change sign in the inverted crystal.", "Each largest value is over all polarisations of the light and directions of the field. The field's sense, which isn't given, is the one that makes r positive, and its parts' signs follow that.", "A field E changes the refractive index n by −n³rE/2.", "The electrons' and the ions' parts are given for the six largest entries only.", "The values leave out spin–orbit coupling.", "The remaining notes are on the crystal's structure and ground state.", "The gap in r²SCAN+rVV10 is typically 20 to 30% too narrow, by our tests.", "With spin–orbit coupling a gap in r²SCAN+rVV10 is usually too narrow, so it needn't be nearer the real one than the gap without."], "structure": {"cell": {"a": 8.324, "b": 11.135, "c": 5.902, "beta": 133.15}, "sites": [["Mg", "2a", 0, 0, 0], ["Ga", "2a", 0, 0.5105, 0], ["Ga", "2b", 0, 0.2707, 0.5], ["Te", "4c", 0.2234, 0.6514, 0.4845], ["Se", "4c", 0.2292, 0.379, 0.991]], "relaxed_in": "r²SCAN+rVV10", "starting_structure": "a calculated one, made by putting other elements into a structure from the Materials Project or the Crystallography Open Database and relaxing it with the learned potential PET-OMat"}, "values": {"largest_r_pm_per_V": 4.77, "largest_n3r_pm_per_V": 87.2, "largest_n3r_over_the_permittivity_along_the_field_pm_per_V": 9.13, "of_the_largest_r": {"light_polarised": "at θ = 84° from z and φ = 32° from x", "field": "at θ = 89° from z and φ = 42° from x", "electrons_part_pm_per_V": 4.6, "ions_part_pm_per_V": 0.17, "clamped_permittivity_along_the_field": 9.56, "vibrations_that_give_most": [{"frequency_cm-1": 102, "part_pm_per_V": 0.85, "kinetic_energy": "71% on Te and 22% on Ga"}, {"frequency_cm-1": 121, "part_pm_per_V": -0.58, "kinetic_energy": "81% on Se"}, {"frequency_cm-1": 87, "part_pm_per_V": 0.35, "kinetic_energy": "58% on Te, 21% on Ga, 11% on Mg and 10% on Se"}]}, "r_pm_per_V": {"r12": 4.3, "r43": -4.17, "r61": 3.89, "r32": -3.33, "r52": 0.77, "r41": 0.75, "r63": 0.61, "r22": 0.11}, "electrons_parts_pm_per_V": {"r12": 3.94, "r43": -3.38, "r61": 3.95, "r32": -3.48, "r52": 0.64, "r41": 0.68}, "ions_parts_pm_per_V": {"r12": 0.36, "r43": -0.79, "r61": -0.06, "r32": 0.16, "r52": 0.13, "r41": 0.06}, "refractive_indices_for_light_polarised": {"at θ = 14° from z and φ = 0° from x": 2.585, "along b": 2.632, "at θ = 76° from z and φ = 180° from x": 2.643}}, "ground_state": {"method": "r²SCAN+rVV10", "program": "dft", "energy_above_hull_meV_per_atom": 36, "magnetic_order": "none"}, "notes_on_the_results": {"notes": ["The electrons' response keeps r²SCAN's own gap, which is about 2.0 eV on its k-mesh, though a mesh can miss the band edges. The cell is clamped, as above its acoustic resonances, so the part that a piezoelectric strain adds is left out.", "The product n³r is largest for about the same light and field as r.", "The ratio of n³r to the clamped permittivity along the field is largest for about the same light and field as r."]}, "run_times": {"this_property": ["r²SCAN DFPT Raman tensors and χ⁽²⁾ with their ground state (7 atoms, 4×4×4 k-mesh, 324-point k-mesh for the density and further k-points of its own for the field's response): 11 min on 16 vCPUs (Intel Xeon).", "r²SCAN+rVV10 finite-difference Γ-point phonons with their ground state (7 atoms, 75 k-points): 2.6 min on 4 vCPUs (Intel Xeon 6975P-C).", "r²SCAN DFPT permittivity and Born charges with their ground state (7 atoms, 75 k-points, further k-points of its own for the field's response): 2.7 min on 4 vCPUs (Intel Xeon 6975P-C).", "Together these used 3.4 vCPU-hours."]}}